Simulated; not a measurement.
{"formula": "Cu3Te4", "space_group": "C2/m", "property": "relaxed structure and formation energy", "method": {"name": "r²SCAN+rVV10", "program": "dft"}, "notes": ["A learned potential took the relaxation's first steps, and DFT finished it. No distortion of lower symmetry was looked for, except any that an order of spins or orbitals brings, so the crystal may be unstable against one.", "The values with spin–orbit coupling rest on a further run, with no atom moved. All the others leave it out.", "The hull is built from a list of measured and predicted phases of these elements, in the same method. Most of those were relaxed by a learned potential and then loosely by DFT, which in a few left the potential's cell as it was.", "In our tests the cohesive energies of 22 transition metals missed by 0.4 eV per atom on average, and a compound carries its elements' errors in proportion.", "The states at the Fermi level are averaged over about 0.1 eV.", "A label such as Cu1 counts that element's sites, in the structure's order.", "The formation energy is relative to fcc Cu and trigonal Te.", "Our list of phases has no other structure of this formula, so none was compared."], "values": {"formation_energy_eV_per_atom": -0.017, "energy_above_hull_meV_per_atom": 42, "cohesive_energy_eV_per_atom": 3.22, "band_gap_eV": 0.0, "states_at_fermi_level_per_eV_per_atom": 0.42, "unenhanced_sommerfeld_coefficient_mJ_per_K2_per_mol_of_atoms": 0.98, "density_g_per_cm3": 7.01, "volume_Å3_per_atom": 23.72, "magnetic_order": "none", "formation_energy_with_spin_orbit_eV_per_atom": -0.016, "band_gap_with_spin_orbit_eV": 0.0, "states_at_fermi_level_with_spin_orbit_per_eV_per_atom": 0.42, "dimensions_of_bonding": 3, "is_polar": false, "nearest_neighbours_Å": {"Cu–Cu": 2.51, "Cu–Te": 2.54}, "neighbours": {"Cu1": "6 Te (4 at 2.58 and 2 at 3.08 Å) [CuTe₆ octahedron, uneven bonds, angles 76 to 104°]", "Cu2": "2 Cu at 2.51 Å and 4 Te (2 at 2.54, 1 at 2.63 and 1 at 2.64 Å) [CuTe₄, with angles of 87, 106, 109 and 122°]", "Te1": "3 Cu (2 at 2.58 and 1 at 3.08 Å, the nearest two 104° apart) and 2 Te at 3.14 and 3.19 Å", "Te2": "4 Cu (2 at 2.54, 1 at 2.63 and 1 at 2.64 Å) and 1 Te at 3.14 Å"}, "lowest_mixture_of_other_formulas": [{"formula": "CuTe", "space_group": "Pmmn", "share_of_atoms": 0.857, "formation_energy_eV_per_atom": -0.069, "structure_is_from": "the Materials Project"}, {"formula": "Te", "share_of_atoms": 0.143}], "energy_above_that_mixture_meV_per_atom": 42}, "structure": {"cell": {"a": 7.397, "b": 4.052, "c": 11.54, "beta": 106.25}, "sites": [["Cu", "2a", 0, 0, 0], ["Cu", "4i", 0.2311, 0, 0.4333], ["Te", "4i", 0.3257, 0, 0.8817], ["Te", "4i", 0.4707, 0, 0.6504]], "relaxed_in": "r²SCAN+rVV10", "before_relaxation": {"source": "a calculated one from the Alexandria database", "space_group": "C2/m", "cell": {"a": 7.684, "b": 4.092, "c": 11.703, "beta": 98.44}, "sites": [["Cu", "2a", 0, 0, 0], ["Cu", "4i", 0.2445, 0, 0.4313], ["Te", "4i", 0.3556, 0, 0.8859], ["Te", "4i", 0.4438, 0, 0.6405]]}}, "notes_on_the_results": {"notes": ["Through its 6 Te, Cu1 shares edges with 6 Cu. Through its 4 Te, Cu2 shares edges with 3 Cu, and corners with 6 Cu (Cu–Te–Cu 106 to 109°).", "No lower state came from starting with parallel spins."], "on_the_method": {"known_error": "On compounds with a large volume per atom in our tests, it missed measured formation enthalpies by 0.06 eV per atom and volumes by 1.7% on average. Its competing phases and elements may have used any of our builds. Put on one zero, their energies agreed within 0.13 meV per atom in nine of ten, but about one magnetic run in fifty ended in another state."}}, "run_times": {"relaxation_and_ground_state": ["The learned potential PET-MAD, first guess at the structure, which DFT may not use (7 atoms): 11 s on 4 vCPUs (AMD EPYC).", "r²SCAN+rVV10 single point, 2 runs (7 atoms): 9 s (189 k-points, light settings) and 12 s (54 k-points, spin-polarised) on 4 vCPUs (AMD EPYC).", "r²SCAN+rVV10 single point, 3 runs (7 atoms): from 7 s (189 k-points, spin-polarised, light settings) to 12 s (576 k-points) on 16 vCPUs (AMD EPYC), summing to 28 s.", "r²SCAN+rVV10 relaxation, 3 runs (7 atoms): from 16 s (243 k-points, 7 steps) to 22 s (225 k-points, 13 steps) on 16 vCPUs (AMD EPYC), summing to 59 s.", "r²SCAN+rVV10 single point with band energies (7 atoms, 288 k-points, bands at 365 k-points): 11 s on 16 vCPUs (AMD EPYC).", "r²SCAN+rVV10 single point with density of states (7 atoms, 120 k-points, 960-point k-mesh for the density of states): 11 s on 16 vCPUs (AMD EPYC).", "r²SCAN+rVV10+SOC single point with density of states (7 atoms, 120 k-points, 960-point k-mesh for the density of states): 29 s on 16 vCPUs (AMD EPYC).", "Together these used 39 vCPU-minutes."]}}